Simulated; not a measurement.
{"formula": "SrGa12O19", "space_group": "P6_3/mmc", "property": "surface energy and band edges", "of": {"face": "(0 0 0 1)", "terminations": ["Ga, with 4 O at 0.91 Å beneath it as cut", "SrGaO3, with Ga at 1.37 Å beneath it as cut"]}, "method": {"name": "r²SCAN on a slab", "program": "dft"}, "notes": ["The cut breaks 13.7 Ga–O (2.04 to 2.27 Å) and 10.3 Sr–O (2.80 Å) bonds per nm², for the two new faces together.", "The slab's two sides differ, so its energy and stress are their means, and any pair of numbers is in the order of the terminations.", "The slab is bare and stoichiometric. A learned potential (PET-OMat) chose its cut.", "The remaining notes are on the crystal's structure and ground state.", "The gap in r²SCAN is typically 20 to 30% too narrow, by our tests."], "caution": "Some of these results are doubtful; see the notes after them.", "values": {"mean_surface_energy_J_per_m2": null, "ionisation_energy_eV": null, "electron_affinity_eV": null}, "structure": {"cell": {"a": 5.799, "c": 22.778}, "sites": [["Sr", "2c", "1/3", "2/3", 0.25], ["Ga", "2a", 0, 0, 0], ["Ga", "2b", 0, 0, 0.25], ["Ga", "4f", "1/3", "2/3", 0.5273], ["Ga", "4f", "1/3", "2/3", 0.69], ["Ga", "12k", 0.1681, 0.3362, 0.1095], ["O", "4e", 0, 0, 0.1501], ["O", "4f", "1/3", "2/3", 0.0553], ["O", "6h", 0.8177, 0.6354, 0.25], ["O", "12k", 0.1554, 0.3108, 0.5526], ["O", "12k", 0.4955, 0.991, 0.1502]], "relaxed_in": "r²SCAN", "starting_structure": "a calculated one from the Materials Cloud three-dimensional crystals database, as copied in the data set Massive Atomic Diversity", "slab": {"atoms": 128, "thickness_A": 45.6, "surface_cell": {"a": 5.8, "b": 5.8, "gamma": 120.0}}}, "ground_state": {"method": "r²SCAN", "program": "dft", "energy_above_hull_meV_per_atom": 0, "magnetic_order": "none"}, "notes_on_the_results": {"notes": ["As cut, the slab has an electric field inside, from a polar cut or from charge that passes between its sides, and it wasn't relaxed. Another termination of this face needn't have one. Such a field tilts a slab's levels, and makes its energy depend on its thickness. So its figures are unreliable, and none is given as a value."], "on_the_method": {"known_error": "None applies, since it gives no value."}}, "run_times": {"this_property": ["The learned potential PET-OMat, first guess at the structure, which DFT may not use (64 atoms): 12 s on 4 vCPUs (AMD EPYC).", "The learned potential PET-OMat, screening and relaxations of candidate slabs, 8 runs: from 10 s (at most 128 atoms) to 13 min (at most 200 atoms, 4 faces) on 16 vCPUs, summing to 54 min.", "r²SCAN single point, 11 runs: from 20 s (64 atoms, 32 k-points) to 20 min (192 atoms, 30 k-points, cell with vacuum) on 16 vCPUs (Intel Xeon), summing to 70 min.", "r²SCAN single point, 3 runs (64 atoms): from 82 s (20 k-points) to 4.3 min (70 k-points) on 4 vCPUs (Intel Xeon), summing to 8.9 min.", "r²SCAN single point, 3 runs (320 atoms, 30 k-points, cell with vacuum): 29 to 38 min each on 32 vCPUs (Intel Xeon), summing to 1.7 h.", "r²SCAN single point (64 atoms, 300 k-points): 4 s on one H100 GPU.", "r²SCAN relaxation in a fixed cell, 5 runs (cell with vacuum): from 2.2 min (192 atoms, 3 k-points, 7 steps) to 12 min (192 atoms, 14 k-points, 6 steps) on 16 vCPUs (Intel Xeon), summing to 37 min.", "r²SCAN relaxation in a fixed cell (320 atoms, 14 k-points, cell with vacuum, 8 steps): 25 min on 32 vCPUs (Intel Xeon).", "r²SCAN single point with band energies (256 atoms, 10 k-points, bands at 13 k-points, cell with vacuum): 10 min on 16 vCPUs (Intel Xeon).", "r²SCAN single point with band energies (64 atoms, 16 k-points, bands at 1 k-point): 32 s on 4 vCPUs (Intel Xeon).", "HSE06 single point with band energies (64 atoms, 16 k-points, bands at 1 k-point): 31 s on 32 vCPUs (AMD EPYC).", "HSE06 single point (192 atoms, 3 k-points, cell with vacuum): 8.6 min on 16 vCPUs (Intel Xeon).", "Together these used 117 vCPU-hours and 4 s of an H100.", "These runs were for 5 cuts of its faces together."]}}